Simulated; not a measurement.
{"step": "N2H4* → 2 NH2*", "covered_by": "(MeCp)*, 3 in the cell, or 1.9 a nm²", "abbreviations": {"MeCp": "methylcyclopentadienyl, C6H7"}, "face": "Rh(111)", "about": "Part of a network of reactions for the thermal atomic layer deposition of Rh on itself. The slab was cut from the crystal at rev-vdW-DF2's lattice (a = 3.811 Å), and is 6.6 Å thick, with its lowest 50% of atoms held. In rev-vdW-DF2's tests of this slab with Cl, CO and an adatom, a finer k-mesh than the energies' moved an energy of adsorption by up to 0.01 eV (0.6%), a wider cell (where the site was the same) by 0.04 eV (2.1%), and more held layers by 0.06 eV (3.0%), where the percentages are of those energies' mean size. The clean slab has no moment in rev-vdW-DF2, but r²SCAN+rVV10 has a magnetic state that is 3 meV an atom lower, which isn't used.", "method": "Plane-wave PAW DFT in our DFT code. rev-vdW-DF2 made the structures and vibrations, from starts that learned potentials proposed, and r²SCAN+rVV10, optB88-vdW and RPBE are single points on those structures. optB88-vdW is close kin to rev-vdW-DF2, so their agreement shows little. RPBE has no dispersion, so it binds large fragments too weakly, to the slab and to each other. A star marks what is adsorbed. Energies are electronic, with no zero-point energy unless they say so. PET-MAD ran with D3 dispersion. The slab is Rh100, with its lowest 50 atoms held, in a cell of 1.57 nm² by 25 Å, with a dipole correction. Its k-mesh is 2×2 shifted for structures and 3×3 for energies, which are extrapolated from a Gaussian smearing of 0.2 eV. Each energy had a search for lower electronic states. rev-vdW-DF2's also tested for a magnet, and the other methods have spin only where it found one. In a bond or a structure the slab's atoms are marked (s) and the layer's (l), and z is from the slab's highest atom under the layer alone. Atoms count as bonded within 1.22 times the sum of their covalent radii plus 0.1 Å, and hollows of different stacking aren't told apart. Wavenumbers are with the slab held still, so by the reduced mass the stretch of a bond to one of its atoms is too low, by up to about half where that atom is much the lighter. The layer is held still too, so the stretch of a heavy atom's bond to one of its light atoms can be several times too low. The layer's copies are spectators, and whatever the equation names is added to them. Every structure has that same count, which stay whole on the slab but are arranged anew, and its energy is taken against the layer alone, as its own search arranged it, which needn't be the lowest way. What is added can squeeze the spectators into the rest of a small cell, which can cost more than on a wide face at this coverage. Only a metal atom that is added, bare or in a complex, may bond to spectators, and not if one of its ligands is their like. Any other bond to one counts as another species, and so as another step. Whether such a layer would form, or last at a process's temperature, isn't tested here. Each reactant and product is at its lowest found, in a cell of its own with the whole layer.", "the_layer_alone_in_rev-vdW-DF2": {"copies_by_their_bonds": {"C to 1 Rh (×5)": 3}}, "search": "The learned potential PET-MAD began 18 scans and 40 guesses with the bonds half made, tried tops in 64 further arrangements of the spectators, and refined the lowest. DFT tried 3 of its lowest paths, and a lower one may exist. Moves between sites, of the spectators too, are taken to be faster than the step.", "known_errors": ["Against 15 barriers of small molecules on Ru, Rh, Ir and NiAl, derived from measurements (three are those of functionals that match molecular beams, one of them RPBE), the mean absolute error was 0.41 eV (46% of the mean size) in rev-vdW-DF2, 0.50 (55%) in r²SCAN+rVV10, 0.35 (39%) in optB88-vdW and 0.16 (18%) in RPBE. On average rev-vdW-DF2 put the 7 from the gas 0.56 eV (77%) too low, the 5 splittings on the surface 0.29 eV (31%) too low and the 3 recombinations 0.28 eV (22%) too high. In rev-vdW-DF2, 29 differences between them of over 0.2 eV (0.87 on average) were 58% off, and 86% had the right sign. So rev-vdW-DF2 missed our pass mark (0.2 eV and 25%, with differences under 50% off and 85% right in sign). RPBE met it. Trends between faces are barely tested. No measured case had a halogen, a precursor or a large ligand, or was on Mo or a silicide.", "That check is of clean faces. Among spectators only two values were checked, water's binding among O on Ru and CO's barrier to burning among O on Rh (with 0.44 of a layer, against the measured 0.5), and the mean absolute error was 0.18 eV (20% of the mean size) in rev-vdW-DF2, 0.33 (37%) in r²SCAN+rVV10, 0.18 (21%) in optB88-vdW and 0.27 (30%) in RPBE. These are too few for a pass.", "A lower arrangement may exist. A fragment that is no step's reactant has seldom had such a start.", "Of 161 random states and tops on covered faces, a search twice as long from another seed found one lower by over 0.1 eV for 29 (18%), by 1.12 eV at most, and only a higher one for 25. It found one for 1 of the 2 that had none.", "In 14 random cases with no spin in the narrower cells, VASP's r²SCAN+rVV10 gave the saddles' heights over their two ends within 0.008 eV of this program's on average (1.0% of their mean size), and 0.04 eV at worst."], "outcome": "The top is a saddle that was converged on DFT's forces, with a negative curvature along its mode. DFT relaxations from its two sides gave the structures before and after it. Those could stop at 0.05 eV/Å, so either may be a shelf and no true minimum.", "top_above_the_reactants_eV": {"covered": {"rev-vdW-DF2": 0.38, "r²SCAN+rVV10": 0.45, "optB88-vdW": 0.37, "RPBE": 0.57, "range": "0.20 eV, 45% of their mean size (0.08 eV without RPBE)"}, "clean": {"rev-vdW-DF2": 0.39, "r²SCAN+rVV10": 0.49, "optB88-vdW": 0.33, "RPBE": 0.33}}, "top_above_the_free_molecule_eV": {"covered": {"rev-vdW-DF2": -0.77, "r²SCAN+rVV10": -0.85, "optB88-vdW": -0.81, "RPBE": 0.3, "range": "1.15 eV, 168% of their mean size (0.08 eV without RPBE)", "signs": "differ, but only by RPBE's"}, "clean": {"rev-vdW-DF2": -1.17, "r²SCAN+rVV10": -1.28, "optB88-vdW": -1.19, "RPBE": -0.27}}, "top_above_the_products_eV": {"covered": {"rev-vdW-DF2": 1.74, "r²SCAN+rVV10": 1.94, "optB88-vdW": 1.74, "RPBE": 1.87, "range": "0.20 eV, 11% of their mean size (0.20 eV without RPBE)"}, "clean": {"rev-vdW-DF2": 1.69, "r²SCAN+rVV10": 1.92, "optB88-vdW": 1.66, "RPBE": 1.59}}, "reaction_energy_eV": {"covered": {"rev-vdW-DF2": -1.36, "r²SCAN+rVV10": -1.49, "optB88-vdW": -1.37, "RPBE": -1.31, "range": "0.18 eV, 13% of their mean size (0.13 eV without RPBE)", "signs": "agree"}, "clean": {"rev-vdW-DF2": -1.3, "r²SCAN+rVV10": -1.44, "optB88-vdW": -1.33, "RPBE": -1.26}}, "rise_of_the_top_from_the_clean_face_eV": {"rev-vdW-DF2": 0.41, "r²SCAN+rVV10": 0.43, "optB88-vdW": 0.38, "RPBE": 0.56, "range": "0.18 eV, 40% of their mean size (0.05 eV without RPBE)", "signs": "agree"}, "rates": {"about": "By transition-state theory, at kT/h over the highest in free energy of the top and the two sides, with no tunnelling, diffusion or count of equivalent paths. Where two fragments meet, a constant is per site, and is to be multiplied by both coverages. The adsorbate's atoms vibrate harmonically on a rigid slab, with imaginary modes and those under 50 cm⁻¹ raised to that, which understates the entropy of what is loosely bound. They leave out the layer's own vibrations and the entropy of its arrangements.", "°C": [200, 300, 400], "forward": {"rev-vdW-DF2_zero_point_change_to_the_top_eV": -0.11, "rev-vdW-DF2_prefactor_over_the_top_at_300_°C_per_s": "1.1e+12", "log10_rate_constant_per_s": {"rev-vdW-DF2": [9.1, 9.6, 10.0], "r²SCAN+rVV10": [8.3, 9.0, 9.5], "optB88-vdW": [9.2, 9.7, 10.1], "RPBE": [7.1, 8.0, 8.6], "range": [2.1, 1.7, 1.5], "range_without_RPBE": [0.9, 0.7, 0.6]}}, "backward": {"rev-vdW-DF2_zero_point_change_to_the_top_eV": -0.02, "rev-vdW-DF2_prefactor_over_the_top_at_300_°C_per_s": "1.3e+13", "log10_rate_constant_per_s": {"rev-vdW-DF2": [-5.3, -2.0, 0.2], "r²SCAN+rVV10": [-7.5, -3.8, -1.3], "optB88-vdW": [-5.3, -2.1, 0.2], "RPBE": [-6.7, -3.2, -0.8], "range": [2.2, 1.8, 1.5], "range_without_RPBE": [2.2, 1.8, 1.5]}}, "from_the_gas": {"about": "Of an ideal gas that is trapped at every collision, and then either leaves or takes this step, on 15 sites a nm². It assumes a free way to where the path begins, which may be a ready hole in the layer, so the real chance may be orders of magnitude lower.", "collisions_per_site_and_s_at_10_Pa": [14000.0, 13000.0, 12000.0], "log10_chance_per_collision_if_the_way_in_is_free": {"rev-vdW-DF2": [0.0, 0.0, 0.0], "r²SCAN+rVV10": [0.0, 0.0, 0.0], "optB88-vdW": [0.0, 0.0, 0.0], "RPBE": [-7.1, -6.5, -6.0], "range": [7.1, 6.5, 6.0], "range_without_RPBE": [0.0, 0.0, 0.0]}}}, "in_rev-vdW-DF2": {"apart": {"N2H4*": "N to 1 Rh", "NH2*": "N to 2 Rh"}, "along_the_path": {"before": {"eV_against_the_top_on_the_structures_mesh": -0.33, "parting_N1–N4_Å": 1.47, "bonded": "N to 1 Rh (×2)"}, "top": {"eV_against_the_top_on_the_structures_mesh": 0.0, "parting_N1–N4_Å": 1.93, "bonded": "N to 1 Rh (×2)"}, "after": {"eV_against_the_top_on_the_structures_mesh": -1.07, "parting_N1–N4_Å": 3.88, "bonded": "N to 1 Rh; N to 2 Rh"}}, "at_the_top": {"bonds_to_the_slab_Å": {"N1–Rh(s)": [2.0], "N4–Rh(s)": [1.98]}, "own_bonds_Å": {"N1–H2": 1.03, "N1–H3": 1.03, "N4–H5": 1.03, "N4–H6": 1.03}, "bader_charge_e": -0.09, "bader_charges_e": {"N1": -0.76, "H2": 0.35, "H3": 0.36, "N4": -0.77, "H5": 0.37, "H6": 0.36}, "work_function_eV": {"the_layer_alone": 3.85, "with_it": 3.48}, "wavenumbers_cm-1": "299i 117 133 228 436 457 536 576 768 788 814 841 1410 1431 3284 3292 3410 3415", "to_the_nearest_spectators_Å": ["H2–H(l) 2.25", "H5–H(l) 2.70", "H6–H(l) 3.31"], "structure_Å": "N1 0.00 0.00 1.89; H2 -0.19 0.83 2.47; H3 -0.19 -0.86 2.41; N4 1.93 0.02 1.86; H5 2.17 -0.83 2.39; H6 2.15 0.86 2.41; Rh(s) -0.41 0.05 -0.06; Rh(s) 2.25 0.06 -0.10; H(l) -2.39 1.25 2.34; H(l) 2.65 -3.49 2.49; H(l) 4.27 3.40 2.35"}}, "notes": ["Some of the clean face's values are from a cell of another width."], "doubts": ["The barrier to getting through the layer from the gas has no estimate here, and may be what limits this step."], "run_times": ["a search for a fragment's layers with the learned potential PET-MAD (191 atoms): 3,828 s on 16 vCPUs (AMD EPYC).", "anneals by molecular dynamics, and relaxations with a learned potential, and not DFT (139 atoms): 109 s on one shared H100.", "relaxations with a learned potential, and not DFT (139 atoms): 2 s on one shared H100.", "rev-vdW-DF2 relaxation of a slab in our DFT code, 4 runs (139 atoms): 261 to 433 s each on 16 vCPUs (AMD EPYC).", "a run of our DFT code that needed more memory (139 atoms): 1,418 s on 16 vCPUs (AMD EPYC).", "rev-vdW-DF2 single point on a slab in our DFT code, with a search for lower electronic states (139 atoms): 635 s on 32 vCPUs (AMD EPYC).", "a search for a fragment's poses with the learned potential PET-MAD (106 atoms): 312 s on 16 vCPUs (AMD EPYC).", "a search for a step's saddles with the learned potential PET-MAD, 2 runs (106 to 145 atoms): 1,609 to 3,359 s each on 16 vCPUs (AMD EPYC, Intel Xeon).", "a search for a fragment's poses among spectators with the learned potential PET-MAD (145 atoms): 480 s on 16 vCPUs (AMD EPYC).", "rev-vdW-DF2 search for a saddle and its ends in our DFT code, with the learned potential PET-MAD choosing the steps (145 atoms): 1,705 s on 16 vCPUs (AMD EPYC).", "rev-vdW-DF2 single point on a slab in our DFT code, with a search for lower electronic states, 3 runs (139 to 145 atoms): 92 to 1,332 s each on 16 vCPUs (AMD EPYC, Intel Xeon).", "r²SCAN+rVV10 single point on a slab in our DFT code, with a search for lower electronic states, 2 runs (139 to 145 atoms): 524 to 1,041 s each on 16 vCPUs (Intel Xeon).", "optB88-vdW single point on a slab in our DFT code, with a search for lower electronic states, 2 runs (139 to 145 atoms): 115 to 456 s each on 16 vCPUs (AMD EPYC, Intel Xeon).", "RPBE single point on a slab in our DFT code, with a search for lower electronic states, 2 runs (139 to 145 atoms): 117 to 145 s each on 16 vCPUs (AMD EPYC, Intel Xeon).", "rev-vdW-DF2 force constants of an adsorbate by finite differences in our DFT code (145 atoms): 2,927 s on 16 vCPUs (Intel Xeon)."]}